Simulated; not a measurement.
{"formula": "MnGa4", "space_group": "Im-3m", "property": "relaxed structure and ground state", "method": {"name": "BLYP", "program": "dft", "in_general": "The crystal is relaxed with density functional theory in a plane-wave PAW code, using BLYP, a GGA functional, with spin. DFT starts from a learned potential's guess (PET-MAD or PET-OMat) where that lies near the starting structure, and from the starting structure too where the guess goes far. A few collinear magnetic orders are tried wherever a moment survives, and the relaxation keeps the starting symmetry unless such an order lowers it. All this is at 0 K, for perfectly ordered crystals, without zero-point energy, spin–orbit coupling, a Hubbard U or long-range dispersion forces."}, "structure": {"cell": {"a": 5.717}, "sites": [["Mn", "2a", 0, 0, 0], ["Ga", "8c", 0.25, 0.25, 0.25]], "relaxed_in": "BLYP", "starting_structure": "a calculated one from the Materials Project", "before_relaxation": {"space_group": "Im-3m", "cell": {"a": 5.544}, "sites": [["Mn", "2a", 0, 0, 0], ["Ga", "8c", 0.25, 0.25, 0.25]]}}, "values": {"volume_Å3_per_atom": 18.69, "density_g_per_cm3": 5.93, "formation_energy_eV_per_atom": -0.146, "band_gap_eV": 0.0, "magnetic_order": "antiferromagnetic", "net_spin_moment_μB_per_formula_unit": 0.0, "largest_atomic_spin_moment_μB": 1.31}, "notes_on_the_results": {"notes": ["Relaxed MnGa₄: space group Im-3m, 5 atoms in the primitive cell, 18.69 Å³ per atom, 5.93 g/cm³", "Neighbours: Mn has 8 Ga at 2.48 Å [cube]. Ga has 2 Mn at 2.48 Å (180° apart) and 6 Ga at 2.86 Å.", "Formation energy: −0.146 eV per atom, from α-Mn (space group I-43m, taken as ferrimagnetic, unlike the real metal) and α-Ga (space group Cmce).", "Magnetism: antiferromagnetic, with no net moment. Spins are opposed in all of the Mn–Mn pairs at 4.95 Å and in none at 5.72 Å. The spins form alternating (100) layers, 2.9 Å apart. The moments within atomic spheres, whose radii are about 0.4 of each atom's shortest bond and so grow with it, are Mn ±1.31 μB.", "This is the lowest state found from nine collinear starts. On the structure relaxed from parallel spins, rougher runs with fewer k-points give the states these energies in meV per Mn, by the share of Mn–Mn pairs that are opposed: this order (all at 4.94 Å), −52; parallel (0.8 μB on Mn), 0; half at 4.94 Å (0.7 μB on Mn), +41; no moments, +42. With each relaxed and with the full k-points, this state lies 50 meV per Mn below parallel spins.", "Band gap (BLYP): none, so it is a metal. The density of states at the Fermi level, averaged over about 0.1 eV, is 0.31 per eV per atom."]}, "run_times": {"this_calculation": ["BLYP single point, 16 runs: from 4 s (5 atoms, 7×7×7 k-mesh, light settings) to 21 s (10 atoms, 256 k-points, spin-polarised, light settings) on 4 vCPUs (Intel Xeon), summing to 2.8 min.", "BLYP relaxation, 3 runs (spin-polarised): from 11 s (5 atoms, 8×8×8 k-mesh, 4 steps) to 20 s (10 atoms, 256 k-points, 6 steps) on 4 vCPUs (Intel Xeon), summing to 44 s.", "BLYP single point with band energies (10 atoms, 500 k-points, bands at 55 k-points, spin-polarised): 23 s on 4 vCPUs (Intel Xeon).", "Together these used 15 vCPU-minutes."]}}